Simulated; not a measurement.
{"formula": "BaAg3Sn", "space_group": "I4mm", "property": "Bader charges", "method": {"name": "r²SCAN, with Bader's analysis of the density", "program": "our DFT code", "known_error": "In our tests on over 100 crystals, our DFT code's and VASP's mean charges of an element differed by 0.01 e in the median, and by about 0.3 e at most, in perchlorates, where our DFT code's match a calculation with all the electrons."}, "notes": ["A Bader charge is not an oxidation state: in a salt it's usually smaller, and in an alloy it also counts how the atoms share the space.", "Our own script averages the atoms' charges, and gives any maximum of the density on a bond between two like atoms of a non-metal or metalloid to those atoms.", "Electrons between the atoms, as in an electride, count as an atom's unless the density has a maximum there.", "The values leave out spin–orbit coupling."], "structure": {"cell": {"a": 5.021, "c": 10.369}, "sites": [["Ba", "2a", 0, 0, 0], ["Ag", "2a", 0, 0, 0.3674], ["Ag", "4b", 0, 0.5, 0.2441], ["Sn", "2a", 0, 0, 0.6346]], "relaxed_in": "r²SCAN", "starting_structure": "a calculated one from the Alexandria database"}, "values": {"mean_charges_e": {"Ba": 1.32, "Ag": -0.38, "Sn": -0.2}, "mean_basin_volumes_Å3": {"Ba": 28.2, "Ag": 24.7, "Sn": 28.4}}, "ground_state": {"method": "r²SCAN", "program": "our DFT code", "energy_above_hull_meV_per_atom": 61, "magnetic_order": "none"}, "notes_on_the_results": {"notes": ["The remaining notes are on the crystal's structure and ground state.", "The crystal's relaxation began in space group Fmm2 with 5 atoms in the primitive cell, and ended within 0.03 Å of the higher symmetry of space group I4mm."]}, "run_times": {"this_property": ["Our DFT code, r²SCAN single point with Bader charges (5 atoms, 800 k-points): 32 s on 4 vCPUs (Intel Xeon)."]}}